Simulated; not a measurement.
{"material": "Co(0001) on BaF₂(110) (fluorite structure)", "family": "metal films on oxides and halides", "design": {"metal": "Co(0001)", "substrate": "BaF2(110)"}, "interface": "Co(0001) on BaF₂(110) (fluorite structure)", "metal_structure": "hcp", "model": "A clean film on a clean face, at 0 K. It is strained to a common cell with at least six of its atoms to a layer, and never to a smaller one or a multiple of that, even where the two lattices match, so it usually meets the face at many different sites. The work of adhesion is the work to part them, or twice the metal's surface energy if that is less. The contact angle follows from it by the Young–Dupré equation.", "method": "r²SCAN+rVV10 with PAW at 450 eV, in the DFT code. The learned potential PET-MAD searched for the face's reconstruction and the film's placing, and DFT relaxed the lowest that it found, with the ceramic's lower half held and the film's outer layers rigid. There is no dipole correction. Each material's crystal and surface energy, and an insulator's band edges, were calculated once beforehand, and aren't among this design's timed runs.", "check_against_measurements": {"summary": "The work of adhesion was compared with published wetting, mostly read at second hand (Harding 1970, Ogino 1973, Li 1992, Gladkikh 2015, and others). Nearly all is of liquid drops, whose works were divided by 0.78, the median ratio of the liquids' measured tensions to the calculated surface energies. On 46 pairs, changes were 0.73 J/m² off, against 0.84 for predicting none, but changes of substrate alone were no better than predicting none, and Fe, Co and Ni on silica came out about 1 J/m² too low. So the least change is supported only for a change of metal. A single contact angle, fitted to all pairs, does better, at 0.60. Pairs that reacted in the laboratory were left out, though some are allowed here, such as Ti on MgO. The angle was not scored, and the height and the barrier are unchecked. Three pairs that were found later, on Y₂O₃ and BaTiO₃, were missed by 0.4 to 0.6 J/m², and leave those figures nearly as they are. Only 16 of the listed crystals were compared, so the rest are unchecked, as are films of Sb, Bi and compounds.", "properties": {"work of adhesion": {"bar": "missed, with an error in a change of 0.73 J/m² where at most 0.45 was allowed, and 73% of signs right where 80% were needed", "least_change_taken_as_resolved": "0.8 J/m²"}}, "failed": {"a work of adhesion's change between two substrates": "an error in a change of 0.68 J/m², against a bar of 0.45 and 0.60 for predicting no change"}}, "warnings": ["The pair was screened for reactions by a potential with no spin, which can miss this metal's."], "work_of_adhesion_J_per_m2": 0.44, "work_to_part_J_per_m2": 0.44, "work_to_part_before_sides_relax_J_per_m2": 0.74, "work_to_part_by_PET_MAD_J_per_m2": 0.42, "given_back_as_sides_relax_J_per_m2": {"film": 0.15, "ceramic": 0.15}, "contact_angle_degrees": 146, "metal_surface_energy_J_per_m2": 2.55, "ceramic_surface_energy_mean_of_both_faces_J_per_m2": 0.6, "first_layer_above_highest_ceramic_atom_angstrom": 2.42, "first_layer_to_nearest_ceramic_atom": {"Co–F": {"least_angstrom": 2.17, "mean_angstrom": 3.2, "film_atoms": 10, "film_atoms_near_the_least": 2, "near_means_within_angstrom": 0.35}, "Co–Ba": {"least_angstrom": 3.06, "mean_angstrom": 3.71, "film_atoms": 10, "film_atoms_near_the_least": 2, "near_means_within_angstrom": 0.35}}, "in_the_top_angstrom_of_a_cell_of_the_bare_face": "2 F and 1 Ba", "area_angstrom2": 53.7, "film_principal_strains": [0.0206, 0.0], "angle_as_laid_between_film_shortest_in_plane_bond_and_face_shortest_repeat_degrees": 29.5, "k_mesh": [6, 2, 1], "electron_barrier_with_HSE06_edges_eV": 3.52, "ceramic_HSE06_gap_on_its_mesh_eV": 8.87, "barrier_range_over_the_middle_atoms_eV": 0.83, "barrier_definition": "The bulk's HSE06 conduction edge, lined up on the electrostatic potential at the slab's middle atoms, less the slab's r²SCAN+rVV10 Fermi level. The range is the span of those atoms' line-ups. That span is between single sites of a thin, relaxed slab, and isn't the mean's error. In 173 test designs the innermost atoms alone moved the mean by at most about 0.25 eV.", "bulk_HSE06_and_r2SCAN_edges_seconds_on_16_CPUs": 5, "structure_relaxed_by_PET_MAD": {"cell_angstrom": [[4.357, 0.0, 0.0], [0.0, 12.323, 0.0], [0.0, 0.0, 26.073]], "elements": ["F", "F", "Ba", "Ba", "F", "F", "F", "F", "Ba", "Ba", "F", "F", "F", "F", "Ba", "Ba", "F", "F", "F", "F", "Ba", "Ba", "F", "F", "Co", "Co", "Co", "Co", "Co", "Co", "Co", "Co", "Co", "Co", "Co", "Co", "Co", "Co", "Co", "Co", "Co", "Co", "Co", "Co", "Co", "Co", "Co", "Co", "Co", "Co", "Co", "Co", "Co", "Co", "Co", "Co", "Co", "Co", "Co", "Co", "Co", "Co", "Co", "Co"], "positions_angstrom": [[2.179, 1.425, 5.513], [2.179, 7.587, 5.513], [4.356, 0.0, 5.547], [4.356, 6.162, 5.547], [2.181, 4.732, 5.5], [2.181, 10.894, 5.5], [0.0, 4.621, 7.596], [0.0, 10.783, 7.596], [2.178, 3.081, 7.596], [2.178, 9.242, 7.596], [0.0, 1.54, 7.596], [0.0, 7.702, 7.596], [2.181, 1.474, 9.871], [2.181, 7.711, 9.753], [0.004, -0.002, 9.87], [0.003, 6.162, 9.791], [2.184, 4.602, 9.758], [2.184, 10.851, 9.872], [4.364, 4.406, 11.748], [4.374, 10.895, 12.532], [2.186, 3.112, 11.906], [2.182, 9.208, 11.911], [0.021, 1.457, 12.525], [0.004, 7.948, 11.688], [4.4, 1.327, 14.544], [6.602, 0.054, 14.736], [4.403, 3.788, 14.784], [6.585, 2.55, 14.858], [4.415, 6.222, 14.773], [6.583, 5.0, 14.81], [4.4, 8.643, 14.798], [6.583, 7.431, 14.818], [4.398, 11.089, 14.544], [6.582, 9.879, 14.858], [5.101, 2.49, 16.618], [7.348, 1.262, 16.614], [5.146, 4.981, 16.657], [7.324, 3.761, 16.671], [5.145, 7.447, 16.661], [7.335, 6.214, 16.669], [5.105, 9.944, 16.623], [7.321, 8.672, 16.675], [5.116, 0.054, 16.534], [7.349, 11.169, 16.615], [4.406, 1.288, 18.569], [6.584, 0.056, 18.569], [4.406, 3.752, 18.569], [6.584, 2.52, 18.569], [4.406, 6.217, 18.569], [6.584, 4.985, 18.569], [4.406, 8.682, 18.569], [6.584, 7.449, 18.569], [4.406, 11.146, 18.569], [6.584, 9.914, 18.569], [5.132, 2.52, 20.573], [7.311, 1.288, 20.573], [5.132, 4.985, 20.573], [7.311, 3.752, 20.573], [5.132, 7.449, 20.573], [7.311, 6.217, 20.573], [5.132, 9.914, 20.573], [7.311, 8.682, 20.573], [5.132, 0.056, 20.573], [7.311, 11.146, 20.573]]}, "structure_relaxed_by_DFT": {"cell_angstrom": [[4.357, 0.0, 0.0], [0.0, 12.323, 0.0], [0.0, 0.0, 26.073]], "elements": ["F", "F", "Ba", "Ba", "F", "F", "F", "F", "Ba", "Ba", "F", "F", "F", "F", "Ba", "Ba", "F", "F", "F", "F", "Ba", "Ba", "F", "F", "Co", "Co", "Co", "Co", "Co", "Co", "Co", "Co", "Co", "Co", "Co", "Co", "Co", "Co", "Co", "Co", "Co", "Co", "Co", "Co", "Co", "Co", "Co", "Co", "Co", "Co", "Co", "Co", "Co", "Co", "Co", "Co", "Co", "Co", "Co", "Co", "Co", "Co", "Co", "Co"], "positions_angstrom": [[2.179, 1.425, 5.513], [2.179, 7.587, 5.513], [4.356, 0.0, 5.547], [4.356, 6.162, 5.547], [2.181, 4.732, 5.5], [2.181, 10.894, 5.5], [0.0, 4.621, 7.596], [0.0, 10.783, 7.596], [2.178, 3.081, 7.596], [2.178, 9.242, 7.596], [0.0, 1.54, 7.596], [0.0, 7.702, 7.596], [2.186, 1.492, 9.813], [2.185, 7.703, 9.742], [0.008, 0.009, 9.892], [0.007, 6.168, 9.803], [2.185, 4.631, 9.74], [2.186, 10.85, 9.806], [4.369, 4.416, 11.74], [4.378, 10.885, 12.279], [2.191, 3.1, 11.813], [2.19, 9.25, 11.808], [0.021, 1.481, 12.281], [0.011, 7.944, 11.716], [4.412, 1.326, 14.449], [6.596, 0.048, 14.706], [4.393, 3.779, 14.745], [6.57, 2.524, 14.817], [4.41, 6.211, 14.718], [6.575, 4.989, 14.773], [4.392, 8.642, 14.752], [6.576, 7.434, 14.777], [4.414, 11.087, 14.444], [6.572, 9.897, 14.816], [5.114, 2.483, 16.629], [7.352, 1.271, 16.613], [5.145, 4.978, 16.654], [7.324, 3.752, 16.674], [5.145, 7.444, 16.656], [7.341, 6.211, 16.651], [5.115, 9.942, 16.629], [7.323, 8.671, 16.677], [5.121, 0.05, 16.514], [7.353, 11.152, 16.612], [4.388, 1.284, 18.672], [6.567, 0.051, 18.672], [4.388, 3.748, 18.672], [6.567, 2.516, 18.672], [4.388, 6.213, 18.672], [6.567, 4.981, 18.672], [4.388, 8.678, 18.672], [6.567, 7.445, 18.672], [4.388, 11.142, 18.672], [6.567, 9.91, 18.672], [5.115, 2.516, 20.676], [7.293, 1.284, 20.676], [5.115, 4.981, 20.676], [7.293, 3.748, 20.676], [5.115, 7.445, 20.676], [7.293, 6.213, 20.676], [5.115, 9.91, 20.676], [7.293, 8.678, 20.676], [5.115, 0.051, 20.676], [7.293, 11.142, 20.676]]}, "notes_on_the_results": {"warnings": ["The ceramic's top, from which the height is taken, is at its highest F, and 0.38 Å above the bare face's. Of the atoms in its outer 1 Å, 2 of 4 F have risen by 0.37 to 0.38 Å and 2 of 4 F have sunk by 0.17 to 0.19 Å. The rest have kept their heights within 0.1 Å."]}, "run_times": ["search of a film's placings with PET-MAD (64 atoms): 70 s on 16 vCPUs (AMD EPYC).", "r²SCAN+rVV10 relaxation of a slab, 5 runs (24 to 64 atoms): 23 to 1,660 s each on 16 vCPUs (AMD EPYC, Intel Xeon).", "r²SCAN+rVV10 levels of a slab (64 atoms): 121 s on 16 vCPUs (AMD EPYC)."]}